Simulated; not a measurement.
{"formula": "Al17O21N3", "space_group": "P1", "property": "point defect", "of": {"defect": "Si on Al's site", "site": ["Al", "1a", 0.6521, 0.6619, 0.6833]}, "method": {"name": "r²SCAN supercell at one k-point, searched from several starting structures in PBEsol, relaxed in VASP, given its energies by single points in our DFT code, corrected for its size, and set against HSE06's band edges", "program": "VASP 6.6.1 for the supercells' structures, with our DFT code for their energies, our DFT code for the band edges and the permittivity, and pydefect 0.10.1 for the correction", "known_error": "Twenty donors' levels were 0.15 eV from measured ones on average, but the seven deeper than 0.1 eV were 0.4 off and the worst 1.4; formation energies were 0.5 eV off for Schottky and Frenkel pairs, nearly all in halides, and a like calculation of neutral oxygen vacancies was 0.8 eV off. All those tests but the oxygen vacancies' had VASP's energies for the supercells, and not our DFT code's. The cells weren't relaxed again in our DFT code, which would usually change the energies only slightly."}, "notes": ["Charges from +1 to −1 were calculated, in a supercell of 82 atoms whose images lie 9.6 Å apart. There, at one mean-value k-point, away from Γ, VASP relaxed 13 defect structures with PBEsol, and then, with r²SCAN, the best at each charge that the defect held. A relaxation stops, often at its first step in the second functional, once it is predicted to gain under 4 meV more in the first or 8 meV in the second, and that gain is counted. One that runs out of steps may have up to 50 meV left. The size correction (after Kumagai and Oba) uses a static permittivity of 8.9 to 9.5 by axis. Of three sites it is on the one that is lowest at a charge of +1, by 0.06 and 0.91 eV in PBEsol. Its other charges were started only there, and on another site its levels may differ. Of the 17 sites that Al has, only three were calculated.", "The remaining notes are on the crystal's structure and ground state.", "The gap in r²SCAN is typically 20 to 30% too narrow, by our tests."], "caution": "Some of these results are doubtful; see the notes after them.", "values": {"host_band_gap_eV": 5.87, "stable_charges": [1, 0], "further_charges_may_be_stable": true, "transition_levels": [{"charges": "+1/0", "above_valence_band_eV": null, "below_conduction_band_eV": null}], "formation_energy_with_fermi_level_at_valence_band_top_eV": {"+1": -2.25, "0": null, "-1": 9.08}, "formation_energy_with_fermi_level_in_mid_gap_eV": 0.68, "growth_for_these_energies": {"favours_the_defect": "most", "chemical_potentials_from_elements_at_0_K_eV": {"Si": 0.0, "Al": -1.02}, "in_equilibrium_with": ["the phases into which the crystal would decompose, in its place", "elemental Si", "solid AlN from the Materials Project", "solid Si₃N₄ from the Materials Project"]}, "unpaired_electrons": {"+1": 0, "0": 1}}, "structure": {"cell": {"a": 5.656, "b": 7.923, "c": 9.643, "alpha": 66.24, "beta": 73, "gamma": 89.6}, "sites": [["Al", "1a", 0, 0, 0], ["Al", "1a", 0.0035, 0.9971, 0.5058], ["Al", "1a", 0.0824, 0.7012, 0.8335], ["Al", "1a", 0.1705, 0.1707, 0.6706], ["Al", "1a", 0.1809, 0.6571, 0.1637], ["Al", "1a", 0.2632, 0.6252, 0.5082], ["Al", "1a", 0.3358, 0.3366, 0.8489], ["Al", "1a", 0.3517, 0.3309, 0.3306], ["Al", "1a", 0.419, 0.0327, 0.1677], ["Al", "1a", 0.5026, 0.9963, 0.5072], ["Al", "1a", 0.5951, 0.9652, 0.8413], ["Al", "1a", 0.6521, 0.6619, 0.6833], ["Al", "1a", 0.6692, 0.6589, 0.1627], ["Al", "1a", 0.744, 0.3687, 0.505], ["Al", "1a", 0.8243, 0.3295, 0.8465], ["Al", "1a", 0.8287, 0.8228, 0.3447], ["Al", "1a", 0.9233, 0.294, 0.1779], ["O", "1a", 0.0096, 0.2475, 0.0021], ["O", "1a", 0.0145, 0.2391, 0.5029], ["O", "1a", 0.1456, 0.904, 0.1723], ["O", "1a", 0.1682, 0.4164, 0.1891], ["O", "1a", 0.1678, 0.4046, 0.6833], ["O", "1a", 0.1694, 0.9242, 0.6612], ["O", "1a", 0.3206, 0.089, 0.843], ["O", "1a", 0.3272, 0.0814, 0.3427], ["O", "1a", 0.338, 0.5754, 0.8327], ["O", "1a", 0.3429, 0.5828, 0.3256], ["O", "1a", 0.4944, 0.7577, 0.0202], ["O", "1a", 0.504, 0.2407, 0.9958], ["O", "1a", 0.6619, 0.4175, 0.6837], ["O", "1a", 0.6679, 0.4205, 0.1813], ["O", "1a", 0.6804, 0.9111, 0.6662], ["O", "1a", 0.6897, 0.9046, 0.1726], ["O", "1a", 0.8415, 0.0676, 0.3468], ["O", "1a", 0.8399, 0.5764, 0.8219], ["O", "1a", 0.8477, 0.5951, 0.326], ["O", "1a", 0.9982, 0.7589, 0.5003], ["O", "1a", 1.0001, 0.7455, 0.0138], ["N", "1a", 0.4823, 0.2355, 0.5063], ["N", "1a", 0.5239, 0.7585, 0.506], ["N", "1a", 0.8615, 0.0944, 0.8359]], "relaxed_in": "r²SCAN", "starting_structure": "a calculated one from the Materials Project"}, "ground_state": {"method": "r²SCAN", "program": "our DFT code", "energy_above_hull_meV_per_atom": 52, "magnetic_order": "none"}, "notes_on_the_results": {"notes": ["Aligned by the mean electrostatic potential, HSE06's valence-band top lies 0.80 eV below r²SCAN's, and its conduction-band bottom 0.07 eV above r²SCAN's, whose gap is 4.99 eV with the supercell's settings. Unless it is said below, a deep level stays put while those edges move, so its depth changes by that edge's shift.", "The formation energies and levels are from single points in our DFT code with r²SCAN, at the same k-point, on the structures that VASP relaxed: the perfect cell's and the defect's at charges of +1 and −1, and also as the trapped electron distorts it. The elements' energies are our DFT code's too, as the chemical potentials are. The structures, the spins, the orbitals that decide which states count and the relaxation that follows a capture are VASP's. So are r²SCAN's own gap and band edges above.", "It isn't known whether the defect can turn negative.", "At a charge of +1, it has 5 O at 1.76 to 2.03 Å and 1 N at 1.81 Å, where Al had 5 O at 1.85 to 2.11 Å and 1 N at 1.92 Å. At a charge of 0 the defect has the localised electron. 43% of its orbital is on one Si, with 33% in all on three O and 7% on one N nearby. The Si's 5 bonds to O, of 1.76 to 2.03 Å, change by between −0.03 and +0.45 Å, and its bond to N, of 1.81 Å, hardly changes. A bond breaks between one O and one Si, which part from 2.03 to 2.48 Å.", "At a charge of −1 it or the atoms near it can rearrange, but the best such structure that was found misses being stable by 0.04 eV where it comes nearest: it has 3 O at 1.71 to 1.87 Å and 1 N at 1.91 Å, where Al had 5 O at 1.85 to 2.11 Å and 1 N at 1.92 Å (of which 2 O are now 2.77 to 3.01 Å away), and lies 0.8 Å off the site.", "These energies put the crystal 52 meV per atom above its competing phases of other formulas, so it is taken as level with them, which narrows the chemical potentials' range or fixes them.", "The following capture's numbers are only for information, and aren't settled, since the energy of one of its two charges isn't. At a charge of 0 the defect can capture a hole from the valence-band top, which frees 5.43 eV. The atoms then move, by 2.4 amu^½ Å in mass-weighted distance, and give 2.37 eV to phonons, so the emission peaks at 3.06 eV. Of that relaxation, 0.45 eV is the correction for the cell's size, mostly for the ions' polarisation beyond it. The motion and its forces are only those within the cell. By the forces that set off that motion, the phonons' mean energy is 66 meV, and so the Huang–Rhys factor is 36. That makes the band 0.93 eV wide at half its height in the cold, and 1.01 eV at 300 K. The two states' parabolas cross 0.99 eV up, which is the classical barrier to capture without light. Any error in HSE06's gap passes into these energies.", "At a charge of 0 the electron is loosely trapped. In our tests such ones came out up to 1.1 eV deeper than in HSE06, so that charge's energy and levels aren't settled.", "These numbers aren't settled, and are only for information. With the Fermi level at the valence-band top, the formation energy came out at 3.18 eV at a charge of 0. A localised carrier's energy is from an orbital of the distorted cell without it, and moves with its band edge from r²SCAN to HSE06. Counted from the valence-band top, the runs put the level (+1/0) at 5.43 eV.", "N₂ and O₂ are taken as no richer than at 1000 K and 1 bar, and all else is at 0 K. With the Fermi level less than 2.25 eV above the valence-band top its energy is below zero, so it would form until it had pushed the Fermi level back. No growth is in equilibrium with so unstable a crystal. Its own atoms' chemical potentials are on average 0.05 eV higher than those that are used, and one element's may be many times that, which would shift the formation energies, but not the levels.", "Only the nearest neighbours are listed, so longer bonds may be left out. HSE06 often makes so wide a gap too narrow, by a few tenths of an eV or, in the widest, by over 2 eV, so levels may lie further from one edge or both than is given, and one just inside the true gap may be missed. The edges' error also passes into the formation energies of charged states, and of those with a shallow or localised carrier."]}, "run_times": {"this_property": ["Our DFT code, r²SCAN single point (41 atoms, 36 k-points): 31 s on 4 vCPUs (Intel Xeon 6975P-C).", "Our DFT code, HSE06 single point with band energies (41 atoms, 16 k-points, bands at 2 k-points): 3.2 min on 16 vCPUs (AMD EPYC).", "Our DFT code, r²SCAN single point with band energies (41 atoms, 54 k-points, bands at 4 k-points): 38 s on 4 vCPUs (AMD EPYC 9R45).", "Our DFT code, r²SCAN DFPT Γ-point phonons, permittivity and Born charges with their ground state (41 atoms, 36 k-points, further k-points of its own for the field's response): 2.4 min on 16 vCPUs (AMD EPYC).", "pydefect, finite-size charge corrections, 16 runs: 2 to 4 s each on 4 vCPUs, summing to 42 s.", "Our DFT code, r²SCAN single point, 4 runs (82 atoms, 1 k-point): from 11 s (charged cell) to 37 s on 4 vCPUs (Intel Xeon), summing to 73 s.", "Our DFT code, r²SCAN single point with band energies (41 atoms, 54 k-points, bands at 12 k-points): 64 s on 4 vCPUs (Intel Xeon).", "Its runs, timed or not, include those on the perfect crystal, and any on an element, but not those behind its hull of competing phases."]}}